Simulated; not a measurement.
{"formula": "YTaCo2", "space_group": "P4/mmm", "property": "relaxed structure and formation energy", "method": {"name": "r²SCAN", "program": "dft", "known_error": "On magnetic metals in our tests, it missed measured formation enthalpies by 0.08 eV per atom and volumes by 2% on average. Its competing phases and elements may have used any of our builds. Put on one zero, their energies agreed within 0.13 meV per atom in nine of ten, but about one magnetic run in fifty ended in another state."}, "notes": ["A learned potential took the relaxation's first steps, and DFT finished it. No distortion of lower symmetry was looked for, except any that an order of spins or orbitals brings, so the crystal may be unstable against one.", "The values with spin–orbit coupling rest on a further run, with no atom moved and the spins started along c. All the others leave it out.", "The hull is built from a list of measured and predicted phases of these elements, in the same method. Most of those were relaxed by a learned potential and then loosely by DFT, which in a few left the potential's cell as it was.", "In our tests the cohesive energies of 22 transition metals missed by 0.4 eV per atom on average, and a compound carries its elements' errors in proportion.", "The states at the Fermi level are averaged over about 0.1 eV.", "The formation energy is relative to hcp Y (ferromagnetic in r²SCAN, unlike the real metal; the moments lower that metal by about 40 meV per Y atom), bcc Ta and ferromagnetic fcc Co (lower in r²SCAN than its usual form).", "Our list of phases has no other structure of this formula, so none was compared.", "r²SCAN puts the magnetic metals Cr, Fe and Co too low in energy beside many of their compounds, so one that has been made can seem unstable, most of all where that element is among its competing phases. In our tests, the formation energies of CoSb, Co₂P, Zr₂Co, HfCo₂, FeGe, FeSi and Cr₃Si lay about 0.1 to 0.2 eV per atom above measured ones, but those of Pt's alloys with Cr or Fe (CrPt₃, FePt, FePt₃ and Fe₃Pt) lay about as far below.", "r²SCAN can give a metal moments that are too large, or that the real one lacks, and can choose the wrong order."], "structure": {"cell": {"a": 3.162, "c": 6.684}, "sites": [["Y", "1a", 0, 0, 0], ["Ta", "1b", 0, 0, 0.5], ["Co", "2h", 0.5, 0.5, 0.2945]], "relaxed_in": "r²SCAN", "before_relaxation": {"source": "a calculated one from the Alexandria database", "space_group": "P4/mmm", "cell": {"a": 3.106, "c": 6.846}, "sites": [["Y", "1a", 0, 0, 0], ["Ta", "1b", 0, 0, 0.5], ["Co", "2h", 0.5, 0.5, 0.3015]]}}, "values": {"formation_energy_eV_per_atom": -0.135, "energy_above_hull_meV_per_atom": 27, "cohesive_energy_eV_per_atom": 5.52, "band_gap_eV": 0.0, "states_at_fermi_level_per_eV_per_atom": 0.47, "unenhanced_sommerfeld_coefficient_mJ_per_K2_per_mol_of_atoms": 1.11, "density_g_per_cm3": 9.64, "volume_Å3_per_atom": 16.7, "magnetic_order": "antiferromagnetic", "kind_of_order_is_decided_in_this_method": true, "net_moment_μB_per_formula_unit": 0.0, "formation_energy_with_spin_orbit_eV_per_atom": -0.14, "band_gap_with_spin_orbit_eV": 0.0, "states_at_fermi_level_with_spin_orbit_per_eV_per_atom": 0.45, "dimensions_of_bonding": 3, "is_polar": false, "nearest_neighbours_Å": {"Ta–Co": 2.62, "Y–Co": 2.98}, "neighbours": {"Y": "8 Co at 2.98 Å, 4 Y at 3.16 Å and 2 Ta at 3.34 Å", "Ta": "8 Co at 2.62 Å, 4 Ta at 3.16 Å and 2 Y at 3.34 Å", "Co": "4 Ta at 2.62 Å, 5 Co (1 at 2.75 and 4 at 3.16 Å) and 4 Y at 2.98 Å"}, "lowest_mixture_of_other_formulas": [{"formula": "TaCo", "space_group": "Pm-3m", "share_of_atoms": 0.5, "formation_energy_eV_per_atom": -0.207, "structure_is_from": "the Materials Project"}, {"formula": "YCo", "space_group": "R-3m", "share_of_atoms": 0.5, "formation_energy_eV_per_atom": -0.116, "structure_is_from": "the Materials Project"}], "energy_above_that_mixture_meV_per_atom": 27}, "run_times": {"relaxation_and_ground_state": ["The learned potential PET-OMat, first guess at the structure, which DFT may not use (4 atoms): 7 s on 4 vCPUs (AMD EPYC).", "r²SCAN single point, 16 runs: from 3 s (4 atoms, 128 k-points, spin-polarised) to 27 s (8 atoms, 400 k-points, spin-polarised, light settings) on 4 vCPUs (AMD EPYC), summing to 3.8 min.", "r²SCAN single point (8 atoms, 1,734 k-points, spin-polarised): 18 s on 16 vCPUs (AMD EPYC).", "r²SCAN relaxation (4 atoms, 576 k-points, spin-polarised, 6 steps): 12 s on 4 vCPUs (AMD EPYC).", "r²SCAN relaxation, 4 runs (spin-polarised): from 10 s (8 atoms, 288 k-points, 6 steps) to 19 s (4 atoms, 3,468 k-points, 5 steps) on 16 vCPUs (AMD EPYC), summing to 60 s.", "r²SCAN single point with band energies (8 atoms, 1,734 k-points, bands at 175 k-points, spin-polarised): 22 s on 16 vCPUs (AMD EPYC).", "r²SCAN single point with density of states (8 atoms, 243 k-points, 1,944-point k-mesh for the density of states, spin-polarised): 12 s on 16 vCPUs (AMD EPYC).", "r²SCAN+SOC single point with density of states (8 atoms, 243 k-points, 1,944-point k-mesh for the density of states): 33 s on 16 vCPUs (AMD EPYC).", "Together these used 55 vCPU-minutes."]}}